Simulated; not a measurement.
{"formula": "FeNi2ZnC", "space_group": "P4/mmm", "property": "relaxed structure and formation energy", "method": {"name": "r²SCAN", "program": "dft", "known_error": "On magnetic metals in our tests, it missed measured formation enthalpies by 0.08 eV per atom and volumes by 2% on average. Its competing phases and elements may have used any of our builds. Put on one zero, their energies agreed within 0.13 meV per atom in nine of ten, but about one magnetic run in fifty ended in another state."}, "notes": ["A learned potential took the relaxation's first steps, and DFT finished it. No distortion of lower symmetry was looked for, except any that an order of spins or orbitals brings, so the crystal may be unstable against one.", "The hull is built from a list of measured and predicted phases of these elements, in the same method. Most of those were relaxed by a learned potential and then loosely by DFT, which in a few left the potential's cell as it was.", "In our tests the cohesive energies of 22 transition metals missed by 0.4 eV per atom on average, and a compound carries its elements' errors in proportion.", "The states at the Fermi level are averaged over about 0.1 eV.", "Our list of phases has no other structure of this formula, so none was compared.", "r²SCAN puts the magnetic metals Cr, Fe and Co too low in energy beside many of their compounds, so one that has been made can seem unstable, most of all where that element is among its competing phases. In our tests, the formation energies of CoSb, Co₂P, Zr₂Co, HfCo₂, FeGe, FeSi and Cr₃Si lay about 0.1 to 0.2 eV per atom above measured ones, but those of Pt's alloys with Cr or Fe (CrPt₃, FePt, FePt₃ and Fe₃Pt) lay about as far below.", "r²SCAN can give a metal moments that are too large, or that the real one lacks, and can choose the wrong order."], "values": {"formation_energy_eV_per_atom": 0.003, "energy_above_hull_meV_per_atom": 147, "cohesive_energy_eV_per_atom": 4.61, "band_gap_eV": 0.0, "states_at_fermi_level_per_eV_per_atom": 0.35, "unenhanced_sommerfeld_coefficient_mJ_per_K2_per_mol_of_atoms": 0.82, "density_g_per_cm3": 7.82, "volume_Å3_per_atom": 10.65, "magnetic_order": "antiferromagnetic", "kind_of_order_is_decided_in_this_method": true, "net_moment_μB_per_formula_unit": 0.0, "dimensions_of_bonding": 3, "is_polar": false, "nearest_neighbours_Å": {"Ni–C": 1.88, "Fe–C": 1.89, "Fe–Zn": 2.65}, "neighbours": {"Fe": "2 C at 1.89 Å (180° apart), 4 Zn at 2.65 Å and 8 Ni at 2.66 Å", "Ni": "2 C at 1.88 Å (180° apart), 4 Ni at 2.65 Å, 4 Fe at 2.66 Å and 4 Zn at 2.66 Å", "Zn": "4 Fe at 2.65 Å and 8 Ni at 2.66 Å [cuboctahedron]", "C": "4 Ni at 1.88 Å and 2 Fe at 1.89 Å [CNi₄Fe₂ octahedron]"}, "shortest_distances_of_other_pairs_Å": {"Fe–Fe": 3.75, "Zn–Zn": 3.75}, "lowest_mixture_of_other_formulas": [{"formula": "FeNi", "space_group": "P4/mmm", "share_of_atoms": 0.4, "formation_energy_eV_per_atom": -0.105, "structure_is_from": "the Materials Project"}, {"formula": "NiZn", "space_group": "P4/mmm", "share_of_atoms": 0.4, "formation_energy_eV_per_atom": -0.254, "structure_is_from": "the Materials Project"}, {"formula": "C", "share_of_atoms": 0.2}], "energy_above_that_mixture_meV_per_atom": 147}, "structure": {"cell": {"a": 3.752, "c": 3.781}, "sites": [["Fe", "1a", 0, 0, 0], ["Ni", "2e", 0, 0.5, 0.5], ["Zn", "1c", 0.5, 0.5, 0], ["C", "1b", 0, 0, 0.5]], "relaxed_in": "r²SCAN", "before_relaxation": {"source": "a calculated one from the Alexandria database", "space_group": "P4/mmm", "cell": {"a": 3.776, "c": 3.726}, "sites": [["Fe", "1a", 0, 0, 0], ["Ni", "2e", 0, 0.5, 0.5], ["Zn", "1c", 0.5, 0.5, 0], ["C", "1b", 0, 0, 0.5]]}}, "notes_on_the_results": {"notes": ["The formation energy is relative to ferromagnetic bcc Fe, ferromagnetic fcc Ni, hcp Zn and graphite."]}, "run_times": {"relaxation_and_ground_state": ["The learned potential PET-OMat, first guess at the structure, which DFT may not use (5 atoms): 10 s on 4 vCPUs (Intel Xeon).", "r²SCAN single point, 16 runs: from 7 s (5 atoms, 588 k-points, light settings) to 46 s (10 atoms, 294 k-points, spin-polarised, light settings) on 4 vCPUs (Intel Xeon), summing to 5.5 min.", "r²SCAN relaxation (5 atoms, 686 k-points, spin-polarised, 8 steps): 35 s on 4 vCPUs (Intel Xeon).", "r²SCAN relaxation, 4 runs (spin-polarised): from 11 s (10 atoms, 350 k-points, 6 steps) to 21 s (10 atoms, 800 k-points, 4 steps) on 16 vCPUs (Intel Xeon), summing to 58 s.", "r²SCAN single point, 3 runs (5 atoms, spin-polarised, light settings): from 37 s (500 k-points) to 48 s (600 k-points) on 4 vCPUs (Intel Xeon), summing to 2.1 min.", "r²SCAN single point with band energies (10 atoms, 800 k-points, bands at 213 k-points, spin-polarised): 16 s on 16 vCPUs (Intel Xeon).", "Together these used 53 vCPU-minutes."]}}